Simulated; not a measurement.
{"formula": "Hf3CoRu2", "space_group": "P4/mmm", "property": "orbital make-up of the electronic states", "method": {"name": "r²SCAN, with Löwdin's projections of the states", "program": "our DFT code", "known_error": "In our tests on 61 crystals, our DFT code and VASP agreed within 0.05 eV on a centre and 1 point on a share nine times in ten, but another choice of orbitals often changes a share by 10 to 60% of itself, and typically moves a centre by 0.1 eV, or by 0.3 for an early metal's d and 0.7 for a metal's p."}, "notes": ["Our DFT code projects the states on free atoms' orbitals, made orthogonal by Löwdin's method, and our own script averages over energy, so counts and shares are approximate.", "A shell's centre is the mean energy of the middle 80% of its filled states, over all its element's atoms, and its marks are the means around their 10% and 90% points. Its count includes its share of the bonds, so a formally empty shell has one too.", "Energies are from the Fermi level, and states are counted down to −12 eV, or −17 for Hf 5d. A shell may have gaps between its marks, so its centre is a mean and needn't be a level. Weight in a distant band can pull a mark far out, and the centre too.", "Densities of states are of both spins, and are converged to about 5%, except beside narrow peaks and in dips. Those at the Fermi level are averaged over about 0.1 eV, so beside a steep edge they take in its tail.", "The rest of the states lies in shells that aren't named, such as most elements' outer s, or in no orbital, as between the atoms. Most metals' empty p shells aren't projected on, so their neighbours' counts and shares take in part of that weight.", "These states are calculated without spin–orbit coupling, which would split Hf 5d.", "The remaining notes are on the crystal's structure and ground state.", "r²SCAN puts the magnetic metals Cr, Fe and Co too low in energy beside many of their compounds, so one that has been made can seem unstable, most of all where that element is among its competing phases.", "r²SCAN can give a metal moments that are too large, or that the real one lacks, and can choose the wrong order."], "values": {"filled_shells": {"Hf 5d": {"electrons_per_atom": 3.0, "centre_eV": -2.82, "lower_mark_eV": -4.6, "upper_mark_eV": -0.9}, "Co 3d": {"electrons_per_atom": 7.7, "centre_eV": -2.42, "lower_mark_eV": -3.9, "upper_mark_eV": -1.3}, "Ru 4d": {"electrons_per_atom": 7.4, "centre_eV": -2.8, "lower_mark_eV": -4.4, "upper_mark_eV": -1.5}}, "states_at_the_fermi_level_per_eV_per_atom": 0.38, "mean_states_per_eV_per_atom_in_ranges_from_the_fermi_level": {"−1.5 to 0 eV": 0.56, "−0.3 to 0 eV": 0.4, "0 to 0.3 eV": 0.34, "0 to 1.5 eV": 0.69}, "shares_at_the_fermi_level_percent": {"Hf 5d": 51, "Ru 4d": 15, "Co 3d": 12, "the rest": 22}, "states_at_the_fermi_level_per_eV_per_atom_of_its_element": {"Hf 5d": 0.39, "Co 3d": 0.27, "Ru 4d": 0.17}}, "structure": {"cell": {"a": 3.207, "c": 9.673}, "sites": [["Hf", "1a", 0, 0, 0], ["Hf", "2g", 0, 0, 0.3368], ["Co", "1d", 0.5, 0.5, 0.5], ["Ru", "2h", 0.5, 0.5, 0.1679]], "relaxed_in": "r²SCAN", "starting_structure": "a calculated one from the Alexandria database"}, "ground_state": {"method": "r²SCAN", "program": "our DFT code", "energy_above_hull_meV_per_atom": 17, "magnetic_order": "ferromagnetic"}, "notes_on_the_results": {"notes": ["Within 1.5 eV of the Fermi level the density of states, per eV and atom and averaged over about 0.1 eV, is highest (1.53) at the lower end of that range. Within 1.5 eV of the Fermi level it is lowest (0.29) at +0.45 eV."]}, "run_times": {"this_property": ["Our DFT code, r²SCAN single point with density of states (6 atoms, 484 k-points, 2,800-point k-mesh for the density of states, spin-polarised): 35 s on 16 vCPUs (AMD EPYC)."]}}